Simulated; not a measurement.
{"formula": "YPtGe", "space_group": "Imm2", "property": "relaxed structure and formation energy", "method": {"name": "r²SCAN", "program": "our DFT code", "known_error": "On alloys and other crystals with few anions or none in our tests, it missed measured formation enthalpies by 0.05 eV per atom and volumes by 1.5% on average. Its competing phases and elements may have used any of our builds. Put on one zero, their energies agreed within 0.13 meV per atom in nine of ten, but about one magnetic run in fifty ended in another state."}, "notes": ["A learned potential took the relaxation's first steps, and DFT finished it. No distortion of lower symmetry was looked for, except any that an order of spins or orbitals brings, so the crystal may be unstable against one.", "The values with spin–orbit coupling rest on a further run, with no atom moved. All the others leave it out. In our tests on six compounds, our DFT code and VASP differed by 0.01 eV per atom on average in the coupling's effect on the formation energy.", "The hull is built from a list of measured and predicted phases of these elements, in the same method. Most of those were relaxed by a learned potential and then loosely by DFT, which in a few left the potential's cell as it was.", "In our tests the cohesive energies of 22 transition metals missed by 0.4 eV per atom on average, and a compound carries its elements' errors in proportion.", "The states at the Fermi level are averaged over about 0.1 eV.", "A label such as Y1 counts that element's sites, in the structure's order.", "The formation energy is relative to hcp Y (ferromagnetic in r²SCAN, unlike the real metal; the moments lower that metal by about 40 meV per Y atom), fcc Pt and diamond Ge."], "values": {"formation_energy_eV_per_atom": -1.236, "energy_above_hull_meV_per_atom": 0, "cohesive_energy_eV_per_atom": 5.8, "band_gap_eV": 0.0, "states_at_fermi_level_per_eV_per_atom": 0.3, "unenhanced_sommerfeld_coefficient_mJ_per_K2_per_mol_of_atoms": 0.72, "density_g_per_cm3": 10.17, "volume_Å3_per_atom": 19.4, "magnetic_order": "none", "formation_energy_with_spin_orbit_eV_per_atom": -1.223, "band_gap_with_spin_orbit_eV": 0.0, "states_at_fermi_level_with_spin_orbit_per_eV_per_atom": 0.31, "dimensions_of_bonding": 3, "is_polar": true, "nearest_neighbours_Å": {"Pt–Ge": 2.54, "Y–Pt": 2.94, "Y–Ge": 2.99}, "neighbours": {"Y1": "6 Ge (4 at 3.00 and 2 at 3.03 Å), 6 Pt (4 at 3.21 and 2 at 3.22 Å) and 2 Y at 3.58 Å", "Y2 and Y4": "6 Pt at 2.97 to 3.14 Å, 6 Ge at 3.06 to 3.20 Å and 2 Y at 3.56 to 3.62 Å", "Y3": "6 Pt at 2.94 to 3.20 Å, 6 Ge at 2.99 to 3.25 Å and 2 Y at 3.56 and 3.58 Å", "Pt1": "3 Ge (2 at 2.54 and 1 at 2.55 Å), 6 Y at 2.94 to 3.22 Å and 1 Pt at 3.07 Å", "Pt2": "4 Ge (2 at 2.54, 1 at 2.59 and 1 at 2.98 Å) and 6 Y at 2.97 to 3.20 Å", "Pt3": "4 Ge (2 at 2.55, 1 at 2.60 and 1 at 2.70 Å) and 6 Y at 3.02 to 3.21 Å", "Ge1": "4 Pt (3 at 2.55 and 1 at 2.98 Å) and 6 Y at 3.03 to 3.25 Å", "Ge2": "4 Pt (2 at 2.54, 1 at 2.59 and 1 at 2.70 Å) and 6 Y at 2.99 to 3.20 Å", "Ge3": "3 Pt (2 at 2.54 and 1 at 2.60 Å), 1 Ge at 2.73 Å and 6 Y at 3.00 to 3.19 Å"}, "lowest_mixture_of_other_formulas": [{"formula": "Y3Pt2Ge3", "space_group": "Cmcm", "share_of_atoms": 0.667, "formation_energy_eV_per_atom": -1.174, "structure_is_from": "Alexandria"}, {"formula": "YPt2Ge", "space_group": "Pnma", "share_of_atoms": 0.333, "formation_energy_eV_per_atom": -1.101, "structure_is_by_analogy": true}], "energy_above_that_mixture_meV_per_atom": -86}, "structure": {"cell": {"a": 4.365, "b": 21.184, "c": 7.554}, "sites": [["Y", "2a", 0, 0, 0], ["Y", "2b", 0, 0.5, 0.0849], ["Y", "4d", 0, 0.1663, 0.088], ["Y", "4d", 0, 0.3316, 0.0055], ["Pt", "4d", 0, 0.0725, 0.374], ["Pt", "4d", 0, 0.2371, 0.7142], ["Pt", "4d", 0, 0.3975, 0.3775], ["Ge", "4d", 0, 0.0965, 0.7046], ["Ge", "4d", 0, 0.2703, 0.3848], ["Ge", "4d", 0, 0.4356, 0.7041]], "relaxed_in": "r²SCAN", "before_relaxation": {"source": "a guess, made by putting other elements into another crystal's structure, and relaxing or resizing it with learned potentials", "space_group": "Imm2", "cell": {"a": 4.346, "b": 21.342, "c": 7.556}, "sites": [["Y", "2a", 0, 0, 0], ["Y", "2b", 0, 0.5, 0.0766], ["Y", "4d", 0, 0.1661, 0.0829], ["Y", "4d", 0, 0.332, 0.0006], ["Pt", "4d", 0, 0.0731, 0.3723], ["Pt", "4d", 0, 0.2381, 0.7068], ["Pt", "4d", 0, 0.3974, 0.3731], ["Ge", "4d", 0, 0.0971, 0.7025], ["Ge", "4d", 0, 0.2705, 0.3769], ["Ge", "4d", 0, 0.4343, 0.6993]]}}, "notes_on_the_results": {"notes": ["Another structure of this formula, one built by analogy with a form of SmPtGe, in space group Pmmn, lies 1 meV per atom below the crystal, which counts as a tie, and has nearly the same volume.", "Another structure of this formula, one from the Materials Project in space group Pnma, lies 4 meV per atom above the crystal, which counts as a tie, and has nearly the same volume.", "The relaxed crystal is itself among the listed phases, one built by analogy with a form of YPdGe.", "No lower state came from starting with parallel spins."]}, "run_times": {"relaxation_and_ground_state": ["The learned potential PET-MAD, first guess at the structure, which DFT may not use (18 atoms): 10 s on 4 vCPUs (AMD EPYC).", "Our DFT code, r²SCAN single point, 2 runs (18 atoms): 50 s (135 k-points, light settings) and 68 s (36 k-points, spin-polarised) on 4 vCPUs (Intel Xeon).", "Our DFT code, r²SCAN single point, 3 runs (18 atoms): from 18 s (288 k-points) to 43 s (135 k-points, spin-polarised, light settings) on 16 vCPUs (Intel Xeon), summing to 81 s.", "Our DFT code, r²SCAN relaxation (18 atoms, 135 k-points, 7 steps): 46 s on 16 vCPUs (Intel Xeon).", "Our DFT code, r²SCAN single point with band energies (18 atoms, 200 k-points, bands at 142 k-points): 69 s on 16 vCPUs (Intel Xeon).", "Our DFT code, r²SCAN single point with density of states (18 atoms, 80 k-points, 640-point k-mesh for the density of states): 42 s on 16 vCPUs (Intel Xeon).", "Our DFT code, r²SCAN+SOC single point with density of states (18 atoms, 80 k-points, 640-point k-mesh for the density of states): 4.2 min on 16 vCPUs (Intel Xeon).", "Together these used 2.3 vCPU-hours."]}}